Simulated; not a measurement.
{"formula": "CuSc5S8", "space_group": "F-43m", "property": "band gap under pressure", "method": {"name": "r²SCAN, from cells of slightly less and more volume with the shape and atoms relaxed, at 0 K", "program": "dft", "known_error": "In our tests of r²SCAN on nine mostly stiff crystals without moments, the gap's dE/d ln V was on average 1.0 eV from the measured one and its dE/dP 7 meV per GPa, though a soft crystal's error per GPa can be many times that."}, "notes": ["The remaining notes are on the crystal's structure and ground state.", "r²SCAN puts Cu's and Ag's filled d levels too high, so such a compound's gap is typically 0.6 to 1.1 eV too narrow, and can close."], "caution": "Some of these results are doubtful; see the notes after them.", "values": {"gap_slope_with_pressure_meV_per_GPa": -7.5, "gap_slope_with_log_volume_eV": 0.6, "least_direct_gap_slope_with_log_volume_eV": 0.6, "hydrostatic_bulk_modulus_GPa": 79.8}, "structure": {"cell": {"a": 10.577}, "sites": [["Cu", "4a", 0, 0, 0], ["Sc", "4c", 0.25, 0.25, 0.25], ["Sc", "16e", 0.6304, 0.6304, 0.6304], ["S", "16e", 0.3832, 0.3832, 0.3832], ["S", "16e", 0.8715, 0.8715, 0.8715]], "relaxed_in": "r²SCAN", "starting_structure": "a calculated one from the Alexandria database"}, "ground_state": {"method": "r²SCAN", "program": "dft", "energy_above_hull_meV_per_atom": 40, "band_gap_eV": 1.23, "magnetic_order": "none"}, "notes_on_the_results": {"notes": ["With 2% less and more volume (steps of 0.02 in ln V), and the shape and atoms relaxed, the pressure changes by +1.67 and −1.52 GPa, which is a bulk modulus of 79.8 GPa.", "The r²SCAN gap changes by −13 meV when squeezed and by +11 meV when stretched, so dE/d ln V is 0.60 eV and dE/dP is −7.5 meV per GPa.", "The gap stays direct, so the least direct gap has nearly the same slope.", "A slope of under 1 eV in the volume is within the method's error, so even its sign is unsure."]}, "run_times": {"this_property": ["r²SCAN relaxation in a fixed cell, 3 runs (14 atoms, 5×5×5 k-mesh): from 19 s (2 steps) to 27 s (4 steps) on 4 vCPUs (AMD EPYC), summing to 73 s.", "r²SCAN single point with band energies, 3 runs (14 atoms, 3×3×3 k-mesh, bands at 8 k-points): 8 to 9 s each on 4 vCPUs (AMD EPYC), summing to 25 s.", "Together these used 6.5 vCPU-minutes."]}}